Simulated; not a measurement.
{"formula": "La2Rh5InB2", "space_group": "P4/mbm", "property": "orbital make-up of the electronic states", "method": {"name": "r²SCAN, with Löwdin's projections of the states", "program": "our DFT code", "known_error": "In our tests on 61 crystals, our DFT code and VASP agreed within 0.05 eV on a centre and 1 point on a share nine times in ten, but another choice of orbitals often changes a share by 10 to 60% of itself, and typically moves a centre by 0.1 eV, or by 0.3 for an early metal's d and 0.7 for a metal's p."}, "notes": ["Our DFT code projects the states on free atoms' orbitals, made orthogonal by Löwdin's method, and our own script averages over energy, so counts and shares are approximate.", "A shell's centre is the mean energy of the middle 80% of its filled states, over all its element's atoms, and its marks are the means around their 10% and 90% points. Its count includes its share of the bonds, so a formally empty shell has one too.", "Energies are from the Fermi level, and states are counted down to −12 eV, or −17 for La 5d, In 5s, In 5p and B 2p. A shell may have gaps between its marks, so its centre is a mean and needn't be a level. Weight in a distant band can pull a mark far out, and the centre too.", "Densities of states are of both spins, and are converged to about 5%, except beside narrow peaks and in dips. Those at the Fermi level are averaged over about 0.1 eV, so beside a steep edge they take in its tail.", "The rest of the states lies in shells that aren't named, such as most elements' outer s, or in no orbital, as between the atoms. Most metals' empty p shells aren't projected on, so their neighbours' counts and shares take in part of that weight.", "The d shell of La is wide enough to take in part of the neighbours' states, so its weight in the filled states and at the Fermi level can be too high.", "The f shell of La is empty in the free atom, so its count is mixed in from other states, and its weight in the filled states and at the Fermi level depends much on the projection.", "These states are calculated without spin–orbit coupling, which would split In 5p."], "structure": {"cell": {"a": 9.864, "c": 3.256}, "sites": [["La", "4g", 0.1776, 0.6776, 0], ["Rh", "2c", 0, 0.5, 0.5], ["Rh", "8j", 0.0702, 0.2319, 0.5], ["In", "2a", 0, 0, 0], ["B", "4g", 0.381, 0.881, 0]], "relaxed_in": "r²SCAN", "starting_structure": "a calculated one from the Alexandria database"}, "values": {"filled_shells": {"La 5d": {"electrons_per_atom": 2.2, "centre_eV": -3.34, "lower_mark_eV": -6.9, "upper_mark_eV": -1.0}, "La 4f": {"electrons_per_atom": 0.3, "centre_eV": -2.4, "lower_mark_eV": -4.4, "upper_mark_eV": -0.9}, "Rh 4d": {"electrons_per_atom": 8.2, "centre_eV": -2.78, "lower_mark_eV": -4.9, "upper_mark_eV": -1.3}, "In 5s": {"electrons_per_atom": 1.1, "centre_eV": -6.24, "lower_mark_eV": -7.4, "upper_mark_eV": -3.6}, "In 5p": {"electrons_per_atom": 2.2, "centre_eV": -2.76, "lower_mark_eV": -6.1, "upper_mark_eV": -0.6}, "B 2p": {"electrons_per_atom": 2.3, "centre_eV": -3.98, "lower_mark_eV": -6.3, "upper_mark_eV": -1.2}}, "states_at_the_fermi_level_per_eV_per_atom": 0.37, "mean_states_per_eV_per_atom_in_ranges_from_the_fermi_level": {"−1.5 to 0 eV": 0.51, "−0.3 to 0 eV": 0.38, "0 to 0.3 eV": 0.34, "0 to 1.5 eV": 0.42}, "shares_at_the_fermi_level_percent": {"Rh 4d": 54, "La 5d": 12, "B 2p": 10, "In 5p": 9, "La 4f": 2, "In 5s": 1, "the rest": 12}, "states_at_the_fermi_level_per_eV_per_atom_of_its_element": {"La 5d": 0.22, "La 4f": 0.028, "Rh 4d": 0.4, "In 5s": 0.038, "In 5p": 0.32, "B 2p": 0.19}}, "ground_state": {"method": "r²SCAN", "program": "our DFT code", "energy_above_hull_meV_per_atom": 32, "magnetic_order": "none"}, "notes_on_the_results": {"notes": ["Within 1.5 eV of the Fermi level the density of states, per eV and atom and averaged over about 0.1 eV, is highest (1.05) at the lower end of that range. Within 1.5 eV of the Fermi level it is lowest (0.29) at +0.40 eV."]}, "run_times": {"this_property": ["Our DFT code, r²SCAN single point with density of states (20 atoms, 176 k-points, 980-point k-mesh for the density of states): 51 s on 16 vCPUs (AMD EPYC)."]}}